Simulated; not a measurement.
{"formula": "Sc3Ag4Ga2", "space_group": "C2/m", "property": "electric field gradients and quadrupole couplings", "method": {"name": "r²SCAN", "program": "our DFT code", "known_error": "In our tests on 74 crystals, 83 quadrupole couplings of various elements lay typically 10% from the measured ones, and within 25% four times in five, though small ones can be far off."}, "notes": ["The gradients are for atoms at rest. Vzz is the tensor's principal value of largest size. A coupling is the size of eQVzz/h, for the isotope's tabulated quadrupole moment Q (Stone, IAEA, INDC(NDS)-0833, 2021). A site's number counts its element's sites in the structure's order."], "structure": {"cell": {"a": 10.097, "b": 4.512, "c": 8.481, "beta": 119.64}, "sites": [["Sc", "2a", 0, 0, 0], ["Sc", "4i", 0.3362, 0, 0.3309], ["Ag", "4i", 0.0651, 0, 0.3928], ["Ag", "4i", 0.2848, 0, 0.9416], ["Ga", "4i", 0.387, 0, 0.7177]], "relaxed_in": "r²SCAN", "starting_structure": "a calculated one from the Alexandria database"}, "values": {"sites": {"Sc1": {"Vzz_1e21_V_per_m2": -1.26, "asymmetry": 0.36, "isotope": "45Sc", "quadrupole_coupling_size_MHz": 6.69, "highest_NQR_line_MHz": 1.41}, "Sc2": {"Vzz_1e21_V_per_m2": -1.01, "asymmetry": 0.08, "isotope": "45Sc", "quadrupole_coupling_size_MHz": 5.35, "highest_NQR_line_MHz": 1.15}, "Ag1": {"Vzz_1e21_V_per_m2": 11.7, "asymmetry": 0.07}, "Ag2": {"Vzz_1e21_V_per_m2": 12.3, "asymmetry": 0.12}, "Ga": {"Vzz_1e21_V_per_m2": 11.4, "asymmetry": 0.05, "Vzz_axis": "at 88° to its shortest bond (to Ag)", "isotope": "69Ga", "quadrupole_coupling_size_MHz": 47.2, "highest_NQR_line_MHz": 23.6}}}, "ground_state": {"method": "r²SCAN", "program": "our DFT code", "energy_above_hull_meV_per_atom": 67, "magnetic_order": "none"}, "repeats": [{"of": "a calculation of field gradients", "report": ["Electric field gradients at Ga, by VASP in r²SCAN, for the crystal at rest. Vzz is the tensor's principal value of largest size, in 10²¹ V/m², and η its asymmetry. C_Q is the size of eQVzz/h, for ⁶⁹Ga, which has spin 3/2 and Q = +171 mb. Every atom is held where it was in our DFT code's calculation of the field gradients.", "Ga: Vzz = +10.9 at 88° to its shortest bond (to Ag) and η = 0.05, so ⁶⁹Ga has C_Q = 45.1 MHz and its NQR line at 22.5 MHz.", "Vzz at other sites: Sc1 −1.38, Sc2 −1.11, Ag1 +11.9, Ag2 +12.5.", "In our tests in r²SCAN, gradients of over 10²¹ V/m² differed between the two codes by 2.5% in the median, and by 14% or more at one site in ten.", "The number of sites follows from the structure, which the repeat holds, so it isn't checked."]}], "notes_on_the_results": {"notes": ["By Löwdin's projections, Ga's p orbital along the axis of Vzz holds 0.86 electrons, and the two across it 1.07 each on average. These counts move charge from anions to cations, so they compare only between sites with like neighbours, and to about 0.03 electron. In our tests such counts followed large changes of a gradient, but not always those of about 10%.", "At Sc1, Sc2, Ag1 and Ag2, a coarser mesh of k-points may change the gradient by up to a quarter, or by 0.04 × 10²¹ V/m² where it is small."]}, "run_times": {"this_property": ["Our DFT code, r²SCAN single point with electric field gradients, 2 runs (9 atoms): 25 s (1,176 k-points) and 50 s (2,592 k-points) on 16 vCPUs (AMD EPYC).", "Our DFT code, r²SCAN single point (9 atoms, 576 k-points): 23 s on 16 vCPUs (AMD EPYC).", "Together these used 26 vCPU-minutes."]}}